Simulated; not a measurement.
{"formula": "La3AgSnS7", "space_group": "P6_3", "property": "Pockels effect", "method": {"name": "r²SCAN perturbation theory for χ⁽²⁾, the Raman tensors, the Born charges and the vibrations at Γ, in a clamped cell at 0 K and at low optical frequency", "program": "The DFT code, with our own scripts for combining those by Veithen, Gonze and Ghosez's formula", "known_error": "In our tests on ten bulk crystals with gaps over 1.5 eV in r²SCAN, a main entry was typically 16% from the measured one and 0.6 to 1.3 times it, but three or four times off against films of AlN and GaN, and other entries were rougher."}, "notes": ["r is in Voigt's notation, with x along a and z along c. Symmetry gives the entries that aren't listed, and all change sign in the inverted crystal.", "Each largest value is over all polarisations of the light and directions of the field. The field's sense, which isn't given, is the one that makes r positive, and its parts' signs follow that.", "A field E changes the refractive index n by −n³rE/2.", "Where a cation has a lone pair, as Pb, Bi and Sn can, r²SCAN can greatly overstate the polar distortion, as it did in PbTiO₃ and Sn₂P₂S₆.", "The values leave out spin–orbit coupling.", "The remaining notes are on the crystal's structure and ground state.", "r²SCAN puts Cu's and Ag's filled d levels too high, so such a compound's gap is typically 0.6 to 1.1 eV too narrow, and can close."], "structure": {"cell": {"a": 10.486, "c": 6.049}, "sites": [["Ag", "2a", 0, 0, 0], ["La", "6c", 0.1311, 0.359, 0.0654], ["Sn", "2b", "1/3", "2/3", 0.6435], ["S", "2b", "1/3", "2/3", 0.2541], ["S", "6c", 0.0953, 0.5788, 0.8108], ["S", "6c", 0.1003, 0.2664, 0.5392]], "relaxed_in": "r²SCAN", "starting_structure": "a calculated one from the Materials Project"}, "values": {"largest_r_pm_per_V": 0.6, "largest_n3r_pm_per_V": 10.7, "largest_n3r_over_the_permittivity_along_the_field_pm_per_V": 0.59, "of_the_largest_r": {"light_polarised": "at θ = 90° from z, at any φ", "field": "along c", "electrons_part_pm_per_V": -0.54, "ions_part_pm_per_V": 1.14, "clamped_permittivity_along_the_field": 18.3, "vibrations_that_give_most": [{"frequency_cm-1": 159, "part_pm_per_V": 0.69, "kinetic_energy": "68% on La and 30% on S"}, {"frequency_cm-1": 33, "part_pm_per_V": 0.44, "kinetic_energy": "82% on Ag and 12% on La"}, {"frequency_cm-1": 141, "part_pm_per_V": 0.38, "kinetic_energy": "51% on S and 47% on La"}]}, "r_pm_per_V": {"r13": 0.6, "r51": -0.47, "r33": -0.44, "r41": 0.08}, "electrons_parts_pm_per_V": {"r13": -0.54, "r51": -0.54, "r33": 0.33, "r41": 0.0}, "ions_parts_pm_per_V": {"r13": 1.14, "r51": 0.07, "r33": -0.77, "r41": 0.08}, "refractive_indices_for_light_polarised": {"across c": 2.614, "along c": 2.603}}, "ground_state": {"method": "r²SCAN", "program": "dft", "energy_above_hull_meV_per_atom": 0, "magnetic_order": "none"}, "notes_on_the_results": {"notes": ["The electrons' response keeps r²SCAN's own gap, which is about 2.4 eV on its k-mesh, though a mesh can miss the band edges. The cell is clamped, as above its acoustic resonances, so the part that a piezoelectric strain adds is left out.", "An assumed error of 0.06 eV/Å² in the force constants could change the largest r by about 0.09 pm/V.", "The product n³r is largest for about the same light and field as r.", "The ratio of n³r to the clamped permittivity along the field is largest for about the same light and field as r."]}, "run_times": {"this_property": ["r²SCAN DFPT Raman tensors and χ⁽²⁾ with their ground state (24 atoms, 36 k-points, further k-points of its own for the field's response): 6.0 min on 16 vCPUs (AMD EPYC).", "r²SCAN DFPT Γ-point phonons, permittivity and Born charges with their ground state (24 atoms, 45 k-points, further k-points of its own for the field's response): 3.5 min on 16 vCPUs (AMD EPYC).", "Together these used 2.5 vCPU-hours."]}}